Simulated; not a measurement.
{"formula": "YBi3O6", "space_group": "R-3", "property": "quasiparticle band gap", "method": {"name": "G₀W₀ from r²SCAN, without phonons or spin–orbit coupling, but for the values that name the coupling", "program": "dft", "known_error": "In our tests on nine simple compounds of Tl, Pb or Bi, G₀W₀ from r²SCAN was 0.3 eV too wide on average with spin–orbit coupling."}, "notes": ["For the gap with spin–orbit coupling, each band edge is moved as the coupling moves it in r²SCAN.", "Excitons absorb light below this gap: by some tens of meV in a covalent semiconductor, by up to several tenths of an eV in an oxide, and by 1 to 4 eV where molecular ions or separate groups, such as NO₂⁻ or VO₄³⁻, hold them.", "The DFT code gives the quasiparticle levels, and our own scripts extrapolate them in plane waves and k-points and interpolate them onto a denser mesh of k-points.", "Coordinates of k are in the reciprocal axes of the conventional cell."], "values": {"band_gap_eV": 3.82, "gap_type": "indirect", "valence_top_at": "zone-boundary point k = (0.5, 0.5, 0)", "conduction_bottom_at": "zone-boundary point k = (0, 1, 0.5)", "least_direct_gap_eV": 3.93, "least_direct_gap_at": "zone-boundary point k = (0, 1, 0.5)", "numerical_error_eV": 0.09, "quasiparticle_weight_at_valence_top": 0.76, "quasiparticle_weight_at_conduction_bottom": 0.81, "gap_between_the_same_states_in_r²SCAN_eV": 2.84, "gap_between_the_same_states_with_bare_exchange_eV": 9.7, "band_gap_with_spin_orbit_eV": 3.58, "gap_type_with_spin_orbit": "indirect, but nearly direct", "valence_top_with_spin_orbit_at": "Γ", "least_direct_gap_with_spin_orbit_eV": 3.66}, "structure": {"cell": {"a": 10.379, "c": 11.126}, "sites": [["Y", "3a", 0, 0, 0], ["Y", "3b", 0, 0, 0.5], ["Bi", "18f", 0.0496, 0.2561, 0.2078], ["O", "18f", 0.0212, 0.1739, 0.8649], ["O", "18f", 0.0517, 0.2044, 0.3917]], "relaxed_in": "r²SCAN", "starting_structure": "a calculated one from the Materials Project"}, "ground_state": {"method": "r²SCAN", "program": "dft", "energy_above_hull_meV_per_atom": 88, "band_gap_eV": 2.84, "band_gap_with_spin_orbit_eV": 2.59, "magnetic_order": "none"}, "notes_on_the_results": {"notes": ["On 16 k-points, with the screening and the empty bands cut off at 100 eV, G₀W₀'s gap is an unconverged 3.35 eV. Extrapolating the mesh, from 8 and 16 points, changes that by −0.01 eV. Extrapolating the basis, by runs with harder PAW files and cutoffs of up to 260 eV on a coarser mesh, and by a remainder that is fitted to higher cutoffs in small cells, changes it by +0.47 eV. The numerical error is about ±0.09 eV, mostly from the basis."]}, "run_times": {"this_property": ["G₀W₀@r²SCAN quasiparticle energies with their ground state (20 atoms, 2×2×2 k-mesh, 878 bands, 100 eV screening cutoff): 29 s on 4 vCPUs (Intel Xeon).", "G₀W₀@r²SCAN quasiparticle energies with their ground state (20 atoms, 16 k-points, 878 bands, 100 eV screening cutoff): 14 s on 16 vCPUs (AMD EPYC).", "G₀W₀@r²SCAN quasiparticle energies with their ground state, 2 runs (20 atoms, 4 k-points): 19 s (878 bands, 100 eV screening cutoff) and 51 s (961 bands, 105 eV screening cutoff) on 4 vCPUs (AMD EPYC).", "G₀W₀@r²SCAN quasiparticle energies with their ground state (20 atoms, 4 k-points, 1,781 bands, 165 eV screening cutoff): 31 s on 16 vCPUs (AMD EPYC).", "G₀W₀@r²SCAN quasiparticle energies with their ground state (20 atoms, 4 k-points, 3,409 bands, 260 eV screening cutoff): 37 s on 60 vCPUs (AMD EPYC).", "r²SCAN single point with band energies (20 atoms, 32 k-points, bands at 2 k-points): 11 s on 4 vCPUs (Intel Xeon Platinum 8259CL).", "r²SCAN+SOC single point with band energies (20 atoms, 32 k-points, with a search for the band edges over many further k-points): 4 s on one H100 GPU.", "Together these used 56 vCPU-minutes and 4 s of an H100."]}}